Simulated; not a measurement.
{"formula": "CaAg2V4O12", "space_group": "P4/nbm", "property": "Seebeck coefficient against doping and temperature", "of": {"carriers": "holes"}, "method": {"name": "Boltzmann equation at a constant relaxation time, on r²SCAN's bands with spin–orbit coupling", "program": "The DFT code and BoltzTraP2 26.3.1", "known_error": "In our only tests with gaps over 1 eV in r²SCAN, on three oxides and TiCoSb, whose gaps reach 2.2 eV, it fell short of all 14 measured coefficients, typically by a third. Our checks add no k-points between the lines that a note describes, so a value can occasionally be off by several times what they show, above all where many bands cross near an edge, as in a supercell."}, "notes": ["Each mass is that of one parabolic band with as many holes and the same conductivity or Seebeck coefficient.", "The values without an axis are for grains of all orientations side by side.", "While one sign of carrier conducts, the coefficient depends on how the relaxation time changes with energy, and not on its length. The second set of values has scattering in proportion to the density of states, which in doped crystals missed measurements by more, nearly always falling short, and sometimes had the wrong sign.", "Doping only moves the Fermi level in the static crystal's bands, which is crude at 10²¹ per cm³. Phonon drag and polarons are left out, and whether the crystal can be so doped or so heated isn't calculated.", "The remaining notes are on the crystal's structure and ground state.", "r²SCAN puts Cu's and Ag's filled d levels too high, so such a compound's gap is typically 0.8 to 1.5 eV too narrow, and can close."], "caution": "Some of these results are doubtful; see the notes after them.", "values": {"net_doping_per_cm3": [1e+18, 1e+19, 1e+20, 1e+21], "seebeck_coefficient_microvolt_per_K": {"300 K": [675, 477, 286, 127], "600 K": [773, 575, 377, 185], "900 K": [806, 608, 409, 211]}, "seebeck_coefficient_with_scattering_by_density_of_states_microvolt_per_K": {"300 K": [580, 382, 189, 26], "600 K": [698, 500, 302, 116], "900 K": [755, 556, 359, 166]}, "seebeck_coefficient_by_axis_microvolt_per_K": {"a": {"300 K": [680, 483, 292, 134], "600 K": [778, 579, 382, 189], "900 K": [807, 609, 410, 211]}, "c": {"300 K": [665, 467, 276, 115], "600 K": [765, 566, 369, 177], "900 K": [804, 606, 407, 210]}}, "conductivity_over_relaxation_time_1e18_per_ohm_m_s": {"300 K": [0.0046, 0.046, 0.43, 2.9], "600 K": [0.0022, 0.022, 0.21, 1.8], "900 K": [0.0015, 0.015, 0.15, 1.3]}, "conductivity_over_relaxation_time_by_axis_1e18_per_ohm_m_s": {"a": {"300 K": [0.0043, 0.043, 0.41, 2.8], "600 K": [0.0022, 0.021, 0.21, 1.8], "900 K": [0.0015, 0.015, 0.15, 1.3]}, "c": {"300 K": [0.0051, 0.051, 0.47, 3.0], "600 K": [0.0022, 0.022, 0.22, 1.8], "900 K": [0.0015, 0.015, 0.14, 1.3]}}, "undoped_seebeck_coefficient_microvolt_per_K": {"900 K": null}, "undoped_seebeck_coefficient_with_scattering_by_density_of_states_microvolt_per_K": {"900 K": 295}, "undoped_seebeck_coefficient_by_axis_microvolt_per_K": {"a": {"900 K": null}, "c": {"900 K": null}}, "undoped_conductivity_over_relaxation_time_1e18_per_ohm_m_s": {"900 K": 2.4e-05}, "undoped_conductivity_over_relaxation_time_by_axis_1e18_per_ohm_m_s": {"a": {"900 K": 2.3e-05}, "c": {"900 K": 2.6e-05}}, "undoped_carriers_of_each_sign_per_cm3": {"900 K": 8200000000000000.0}, "fermi_level_below_the_valence_band_top_eV": {"300 K": [-0.14, -0.08, -0.02, 0.05], "600 K": [-0.36, -0.24, -0.12, 0.0], "900 K": [-0.6, -0.42, -0.24, -0.05]}, "conductivity_mass_in_electron_masses": {"300 K": [6.1, 6.2, 6.6, 9.8], "600 K": [13, 13, 13, 15], "900 K": [19, 19, 19, 21]}, "seebeck_mass_in_electron_masses": {"300 K": [4.1, 4.1, 4.2, 4.9], "600 K": [4.4, 4.4, 4.4, 4.2], "900 K": [3.8, 3.7, 3.7, 3.5]}, "highest_power_factor_over_relaxation_time_1e10_W_per_m_K2_s": {"300 K": 5.0, "600 K": 6.2, "900 K": 5.9}, "doping_at_that_power_factor_per_cm3": {"300 K": 5e+20, "600 K": 9e+20, "900 K": 1e+21}, "seebeck_coefficient_at_that_power_factor_microvolt_per_K": {"300 K": 165, "600 K": 191, "900 K": 211}, "gap_of_these_bands_eV": 1.97}, "structure": {"origin_choice": 2, "cell": {"a": 10.337, "c": 4.972}, "sites": [["Ag", "4e", 0, 0, 0], ["Ca", "2a", 0.25, 0.25, 0], ["V", "8l", 0.5267, 0.25, 0.5], ["O", "8m", 0.1299, 0.8701, 0.353], ["O", "16n", 0.0606, 0.1815, 0.2596]], "relaxed_in": "r²SCAN", "starting_structure": "a calculated one from the Materials Project"}, "ground_state": {"method": "r²SCAN", "program": "dft", "energy_above_hull_meV_per_atom": 0, "magnetic_order": "none"}, "notes_on_the_results": {"notes": ["The holes are so heavy that they may hop rather than move in bands, which the calculation assumes.", "The bands have a gap of 1.97 eV, against a gap of 2.00 eV without spin–orbit coupling.", "Within 0.3 eV of their top, the valence bands have maxima at Z (one valley), at Γ (one valley, 0.06 eV lower), at Γ (one valley, shared by 2 bands, 0.11 eV lower), at a point near k = (0, 0, 0.29) (2 valleys, 0.15 eV lower) and further off at other points. Here k is in the reciprocal axes of the conventional cell. Valleys with a barrier of under 15 meV between them count as one. Where two bands cross, the interpolation can make the crossing look like a valley.", "The sums count the calculated bands' states within 1.2 eV of the band edges, with BoltzTraP2's limit on the Fermi function's argument (fd._FD_XMAX) set to 60. For the second set, our script finds the mean squared velocity at each energy in bins of 0.005 meV, on up to eight randomly shifted k-meshes.", "BoltzTraP2 interpolated the bands from 145 k-points that symmetry leaves distinct, and misses further points near the edges by about 1 meV. The crystal's lattice planes lie up to 10.3 Å apart, so each k-point near a band edge was put on a line of 12 across the zone, at right angles to those planes. As a check, the sums were repeated with lines of half as many, with other random shifts. That changes the given tables of Seebeck coefficients and conductivities by 4% or less, with a coefficient's size taken as at least 86 μV/K and at most 500. Any that it changes by over 5%, or doesn't give, is null, as is an axis's coefficient wherever its conductivity is. So is any mass or power factor that rests on one, or itself changes by over 10%, or whose best doping isn't settled.", "The undoped values hang on the gap, and the coefficient above all on the assumption that electrons and holes have the same relaxation time. At 900 K they hold only for a perfect crystal, since a real one's defects can outnumber so few carriers. At 300 and 600 K so few carriers cross the gap that they aren't given.", "The highest power factor is sought among the dopings of 10¹⁷ to 10²¹ per cm³ that give the coefficient the carriers' own sign, and leave the Fermi level within 0.5 eV of the gap. At 900 K it is still rising at one of those limits."]}, "run_times": {"this_property": ["r²SCAN+SOC single point with band energies, 2 runs (38 atoms, 24 k-points): 71 s (bands at 15 k-points) and 2.8 min (bands at 54 k-points) on 16 vCPUs (Intel Xeon).", "r²SCAN+SOC single point with band energies (38 atoms, 24 k-points, bands at 110 k-points): 6.4 min on 16 vCPUs (Intel Xeon).", "BoltzTraP2, band interpolation and Boltzmann transport, 2 runs (38 atoms, 28 bands): 14 s (65 irreducible k-points) and 15 s (145 irreducible k-points) on 4 vCPUs (AMD EPYC).", "BoltzTraP2, band interpolation and search for valleys (38 atoms, 28 bands, 41 irreducible k-points): 4 s on 4 vCPUs (AMD EPYC).", "Together these used 2.8 vCPU-hours."]}}